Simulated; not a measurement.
{"formula": "MoSeS", "space_group": "P-6m2", "property": "point defect", "of": {"defect": "Se vacancy"}, "method": {"name": "HSE06 supercell at one k-point, with the atoms held where r²SCAN+rVV10 left them after a search in PBEsol, and corrected for its size", "program": "VASP 6.6.1, with our DFT code for the band gap and the permittivities, and pydefect 0.10.1 for the correction", "known_error": "Seven anion vacancies' levels were 0.5 eV from measured ones on average."}, "notes": ["Charges from +2 to −2 were calculated, in a supercell of 54 atoms whose images lie 9.7 Å apart. There, at one mean-value k-point, away from Γ, VASP relaxed nine defect structures with PBEsol, and then, with r²SCAN+rVV10, the best at each charge that the defect held. A relaxation stops, often at its first step in the second functional, once it is predicted to gain under 4 meV more in the first or 8 meV in the second, and that gain is counted. One that runs out of steps may have up to 50 meV left. The size correction (after Kumagai and Oba) uses a static permittivity of 6.4 to 15.8 by axis."], "caution": "The crystal's structure or ground state is in some doubt; see the notes after the results.", "values": {"host_band_gap_eV": 0.99, "stable_charges": [0], "transition_levels": []}, "structure": {"cell": {"a": 3.237, "c": 12.766}, "sites": [["Mo", "1a", 0, 0, 0], ["Mo", "1d", "1/3", "2/3", 0.5], ["Se", "2g", 0, 0, 0.3683], ["S", "2h", "1/3", "2/3", 0.1204]], "relaxed_in": "r²SCAN+rVV10", "starting_structure": "a calculated one from the Alexandria database"}, "ground_state": {"method": "r²SCAN+rVV10", "program": "our DFT code", "energy_above_hull_meV_per_atom": 13, "magnetic_order": "none"}, "notes_on_the_results": {"notes": ["VASP then ran HSE06 on two of the defect's structures and on the perfect cell, with the atoms held. Those are the states that were stable in r²SCAN or might become so, and the hybrid hasn't tested any other charge. The valence-band top is the perfect cell's highest level, moved by r²SCAN's step from its k-point to the true top, and the gap of 1.0 eV is HSE06's by our DFT code.", "The defect is neutral at every Fermi level, with no level found in the gap. No positive state was found to be stable in the gap. No negative state was found to be stable in the gap (though the crossing (0/−1) lies only 0.31 eV inside the conduction band).", "Counting from the valence-band top, the study from r²SCAN+rVV10's energies, in the same gap, has no level in the gap.", "At a charge of 0, its 3 nearest Mo (at first 2.51 Å away) move about 0.05 Å inwards.", "The remaining notes are on the crystal's structure and ground state.", "At its size, the gap in r²SCAN+rVV10 is typically 20 to 40% too narrow, by our tests, and can be under half the real one."]}, "run_times": {"this_property": ["Our DFT code, r²SCAN single point, 2 runs (6 atoms): 5 s (98 k-points) and 7 s (432 k-points) on 4 vCPUs (AMD EPYC).", "Our DFT code, r²SCAN single point with band energies, 3 runs (6 atoms): from 6 s (300 k-points, bands at 13 k-points) to 13 s (300 k-points, bands at 124 k-points) on 4 vCPUs (AMD EPYC), summing to 30 s.", "Our DFT code, HSE06 single point with band energies (6 atoms, 243 k-points, bands at 2 k-points): 40 s on 16 vCPUs (AMD EPYC).", "Our DFT code, HSE06 single point (6 atoms, 243 k-points): 28 s on 16 vCPUs (AMD EPYC).", "Our DFT code, r²SCAN DFPT Γ-point phonons, permittivity and Born charges with their ground state (6 atoms, 300 k-points, further k-points of its own for the field's response): 24 s on 16 vCPUs (AMD EPYC).", "pydefect, finite-size charge corrections, 10 runs: 2 s each on 4 vCPUs, summing to 20 s.", "Its runs, timed or not, include those on the perfect crystal, and the semilocal search for the defect's structures."]}}